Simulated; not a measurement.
{"material": "amorphous SiO₂/largely crystalline HfO₂ with an oxide layer of Po", "family": "dipole layers between amorphous silica and largely crystalline hafnia", "design": {"dopant": "Po", "codopant": null, "share": 50}, "added_cations_1e14_per_cm2": {"Po": 7.26}, "method": "Learned potentials made this structure. NEP89 quenched the two films, and PET-MAD relaxed them, and then, with every mass set to 25 u, melted the middle of the stack at 5000 K, held it at 3200 K for 4.5 ps, cooled it to 1400 K in 9 ps and then to 100 K, and relaxed it. r²SCAN at 500 eV (PAW, Γ point, dipole correction) then relaxed it for up to 12 steps, towards 0.12 eV/Å. Atoms tagged 0 stayed where the potentials put them, and those tagged 2 moved as one body. The undoped stacks' and crystalline oxides' values were calculated beforehand in the DFT code, with the same PAW files. A threshold shift is the vacuum step of a blank, which is the same stack with a layer of HfO₂, less this stack's.", "check_against_measurements": "This method missed its check: for six elements, differences between mean shifts were 0.32 V off, where 0.25 was allowed and predicting no change gives 0.44. That supports a large change's direction, and not its size. The other quantities are unchecked. No measured shift was compared for Po.", "limits": "There is no silicon channel, gate metal or fixed charge, and the layer was put at the interface by hand. The potentials have no explicit long-range electrostatics. PET-MAD's energies favour large dipoles more than r²SCAN's do, so it probably exaggerates differences between layers. The slab's free faces can set its gap. The melt's height is fixed by an assumed volume for each oxide, which the added thickness mostly repeats.", "note": "This is one small glass. Its step scatters from glass to glass by 0.6 to 1.2 V, depending on the layer, so only the mean of many is a prediction. A state's shares are as the DFT code divides it among the atoms, and another division would give other shares.", "zero_of_the_shifts": "The blank only adds HfO₂ to HfO₂, which should shift nothing, yet its vacuum step lies 0.26 ± 0.05 V from that of the stack with no layer, for an unknown cause. So the zero of these shifts is unsure by about that much, and those from the blank were mostly more negative than the measured ones.", "threshold_shift_of_all_cells_V": {"mean": -0.785, "standard_error": 0.059, "cells": 126, "mean_from_the_stack_with_no_layer": -0.517}, "r2SCAN": {"vacuum_step_hafnia_less_silica_eV": -0.853, "slab_gap_eV": 3.704, "highest_filled_state_shares": {"O": 0.95, "Si": 0.0, "Hf": 0.04, "Po": 0.01}, "lowest_empty_state_shares": {"O": 0.48, "Si": 0.05, "Hf": 0.01, "Po": 0.47}, "threshold_shift_V": -0.774, "largest_force_left_eV_per_angstrom": 0.204, "dopants": {"Po": {"effective_coordination_number": 3.7, "oxygen_bond_angstrom": 2.083, "share_of_its_oxygens_on_Si": 0.28, "share_of_its_oxygens_on_Hf": 0.64}}, "Si_O_Si_bridges": 42, "oxygens_on_one_Si": 12, "O_O_bonds": 0}, "structure_from_the_learned_potentials": {"cell_angstrom": [10.5, 10.5, 30.0], "elements": "O O O Si O Si Si Si O O O O O O Si O Si Si O O O O O O Si O Si O O Si Si Si O Si O O O Si Si O O O O O O O O Si O O O Si O Si O O O O O O Si O Si O Si O Si O Si O Si O O O O O O O Hf O O O O O O Hf Hf Hf O Hf O Hf O O Hf O O O O O O O O O O Hf O O Hf O O O O Hf O Hf Hf O O O O Hf O Hf O O Hf O O O Hf Hf O O Hf Hf Hf Hf O Hf Hf O O Hf O O O O O Po O O Po O O O O O Po Po Po O O Po Po Po O O", "tags": "101000111111111001111000110001010101111100111011101011100000001001110000112112112122122211111222121211211222112211112222212112211111212222212221111111111111111111111111", "positions_angstrom": [[5.164, 7.738, 11.592], [4.009, 0.845, 5.975], [7.598, 3.352, 10.257], [4.506, 9.771, 6.09], [3.148, 3.468, 6.442], [2.521, 4.906, 7.039], [3.462, 5.019, 9.993], [9.022, 2.969, 9.526], [6.917, 5.084, 13.342], [9.459, 5.235, 12.354], [7.048, 9.456, 12.224], [9.662, 10.284, 12.202], [1.376, 4.204, 13.26], [8.32, 9.4, 15.654], [6.302, 3.639, 13.788], [4.399, 2.02, 8.335], [7.486, 9.611, 6.282], [4.001, 2.077, 9.933], [4.713, 3.48, 13.572], [3.098, 0.783, 10.377], [7.749, 0.942, 10.85], [7.993, 0.663, 6.14], [10.472, 0.589, 6.525], [8.596, 8.468, 5.867], [5.563, 9.31, 11.597], [7.343, 6.409, 11.122], [9.773, 7.464, 6.423], [3.448, 8.718, 5.379], [9.188, 4.302, 8.552], [2.87, 10.34, 11.68], [3.411, 1.947, 7.038], [8.024, 6.016, 12.578], [0.634, 7.739, 5.534], [8.815, 0.435, 15.928], [2.069, 1.305, 7.696], [2.436, 8.774, 11.424], [6.315, 10.138, 18.757], [8.301, 10.022, 11.346], [0.314, 5.428, 13.278], [8.314, 7.286, 13.548], [2.666, 6.396, 6.331], [0.243, 10.16, 8.92], [8.71, 9.045, 10.11], [3.182, 3.446, 10.317], [7.039, 2.552, 12.802], [9.349, 5.873, 6.35], [5.679, 9.794, 10.04], [1.62, 7.36, 11.268], [0.398, 7.751, 10.334], [8.902, 1.745, 8.418], [1.806, 0.558, 12.671], [9.834, 4.478, 7.064], [2.479, 6.125, 10.667], [6.888, 2.257, 11.202], [10.097, 2.555, 10.685], [1.863, 9.152, 7.219], [10.144, 7.732, 8.0], [6.03, 9.548, 5.509], [9.42, 3.087, 6.259], [0.948, 4.583, 7.213], [9.185, 1.55, 6.818], [3.348, 5.159, 8.396], [5.851, 6.694, 10.523], [7.209, 9.273, 7.844], [2.166, 7.961, 6.105], [5.345, 2.078, 10.815], [10.1, 8.7, 9.317], [4.983, 5.34, 10.462], [1.078, 0.036, 7.58], [4.611, 9.432, 7.688], [5.838, 8.989, 8.642], [5.655, 7.423, 9.031], [10.295, 2.329, 19.16], [6.07, 7.377, 17.838], [1.77, 4.34, 24.569], [10.179, 5.258, 18.218], [4.853, 1.062, 16.457], [4.209, 0.831, 24.619], [10.022, 0.04, 19.162], [8.163, 6.158, 19.687], [1.805, 2.593, 22.612], [7.456, 1.188, 16.397], [1.769, 0.84, 24.565], [7.022, 7.834, 24.57], [4.372, 10.126, 12.357], [5.646, 4.334, 23.096], [0.398, 4.337, 23.093], [8.315, 6.083, 24.193], [0.505, 4.313, 21.022], [4.834, 2.545, 20.372], [4.413, 2.799, 18.34], [2.485, 6.411, 20.608], [3.171, 3.992, 20.418], [4.212, 4.333, 24.62], [5.646, 0.832, 23.096], [9.459, 0.836, 24.621], [3.248, 8.164, 20.836], [1.807, 9.585, 22.611], [1.426, 9.771, 18.954], [9.462, 4.335, 24.619], [10.409, 8.085, 17.574], [0.578, 7.481, 20.836], [9.778, 2.588, 22.803], [3.564, 6.0, 13.756], [3.825, 9.182, 17.942], [8.313, 9.583, 24.195], [9.783, 9.588, 22.806], [4.53, 2.583, 22.806], [7.066, 9.74, 20.485], [3.659, 4.821, 16.265], [7.056, 6.085, 22.61], [9.781, 6.085, 22.8], [1.905, 6.571, 18.678], [3.098, 4.15, 14.44], [6.101, 7.942, 20.877], [6.306, 2.597, 17.2], [8.312, 2.585, 24.196], [4.531, 9.582, 22.803], [7.058, 9.579, 22.612], [7.021, 4.337, 24.566], [1.771, 7.834, 24.563], [3.533, 4.621, 18.224], [1.807, 6.082, 22.607], [9.896, 7.01, 19.237], [2.22, 9.863, 15.947], [4.532, 6.083, 22.803], [0.395, 0.838, 23.096], [5.706, 0.769, 21.072], [0.699, 0.731, 20.935], [1.796, 3.451, 18.299], [2.45, 9.958, 20.656], [1.53, 2.778, 20.388], [9.463, 7.833, 24.616], [8.49, 0.895, 20.341], [0.398, 7.834, 23.091], [5.65, 7.832, 23.096], [3.062, 6.082, 24.192], [3.061, 2.584, 24.194], [4.211, 7.832, 24.62], [6.221, 6.166, 19.938], [3.063, 9.581, 24.194], [7.055, 2.583, 22.613], [7.018, 0.834, 24.566], [1.977, 8.275, 17.493], [9.818, 0.519, 17.243], [8.236, 6.526, 16.4], [4.938, 7.895, 15.355], [1.046, 6.849, 12.718], [4.222, 6.06, 19.469], [9.501, 7.623, 15.284], [8.89, 8.964, 19.711], [5.83, 4.342, 20.937], [8.331, 2.954, 20.109], [8.297, 3.273, 17.969], [2.068, 7.218, 15.821], [5.948, 4.778, 17.876], [2.408, 2.41, 15.34], [3.182, 1.291, 20.368], [10.333, 3.552, 17.336], [10.474, 1.591, 12.716], [6.202, 6.046, 16.244], [9.581, 1.165, 14.67], [6.556, 3.589, 15.406], [5.646, 9.372, 17.037], [3.212, 7.874, 14.306], [2.828, 1.11, 16.82], [6.555, 2.379, 19.283], [10.371, 5.639, 14.814]]}, "structure_after_r2SCAN": {"cell_angstrom": [10.5, 10.5, 30.0], "elements": "O O O Si O Si Si Si O O O O O O Si O Si Si O O O O O O Si O Si O O Si Si Si O Si O O O Si Si O O O O O O O O Si O O O Si O Si O O O O O O Si O Si O Si O Si O Si O Si O O O O O O O Hf O O O O O O Hf Hf Hf O Hf O Hf O O Hf O O O O O O O O O O Hf O O Hf O O O O Hf O Hf Hf O O O O Hf O Hf O O Hf O O O Hf Hf O O Hf Hf Hf Hf O Hf Hf O O Hf O O O O O Po O O Po O O O O O Po Po Po O O Po Po Po O O", "tags": "101000111111111001111000110001010101111100111011101011100000001001110000112112112122122211111222121211211222112211112222212112211111212222212221111111111111111111111111", "positions_angstrom": [[5.273, 7.744, 11.61], [4.009, 0.845, 5.975], [7.568, 3.364, 10.182], [4.506, 9.771, 6.09], [3.148, 3.468, 6.442], [2.521, 4.906, 7.039], [3.479, 5.009, 9.986], [9.008, 2.981, 9.497], [6.91, 5.158, 13.086], [9.492, 5.228, 12.236], [7.107, 9.532, 12.226], [9.716, 10.4, 12.15], [1.395, 4.199, 13.057], [8.664, 9.588, 15.274], [6.382, 3.708, 13.588], [4.399, 2.02, 8.335], [7.486, 9.611, 6.282], [4.014, 2.068, 9.922], [4.804, 3.484, 13.375], [3.128, 0.754, 10.324], [7.77, 0.947, 10.746], [7.993, 0.663, 6.14], [10.472, 0.589, 6.525], [8.596, 8.468, 5.867], [5.645, 9.327, 11.58], [7.429, 6.452, 10.948], [9.773, 7.464, 6.423], [3.448, 8.718, 5.379], [9.188, 4.302, 8.552], [2.929, 10.31, 11.625], [3.411, 1.947, 7.038], [8.087, 6.066, 12.412], [0.634, 7.739, 5.534], [8.998, 0.633, 15.654], [2.069, 1.305, 7.696], [2.52, 8.73, 11.348], [6.497, 10.415, 18.337], [8.362, 10.075, 11.324], [0.341, 5.418, 13.162], [8.379, 7.304, 13.408], [2.666, 6.396, 6.331], [0.243, 10.16, 8.92], [8.721, 9.047, 10.114], [3.202, 3.437, 10.324], [7.137, 2.566, 12.704], [9.349, 5.873, 6.35], [5.706, 9.802, 10.028], [1.637, 7.35, 11.209], [0.412, 7.769, 10.309], [8.902, 1.745, 8.418], [1.869, 0.494, 12.613], [9.834, 4.478, 7.064], [2.46, 6.098, 10.618], [6.907, 2.246, 11.125], [10.097, 2.61, 10.64], [1.863, 9.152, 7.219], [10.144, 7.732, 8.0], [6.03, 9.548, 5.509], [9.42, 3.087, 6.259], [0.948, 4.583, 7.213], [9.185, 1.55, 6.818], [3.348, 5.159, 8.396], [5.886, 6.693, 10.493], [7.209, 9.273, 7.844], [2.166, 7.961, 6.105], [5.355, 2.05, 10.803], [10.094, 8.705, 9.306], [4.992, 5.354, 10.465], [1.078, 0.036, 7.58], [4.611, 9.432, 7.688], [5.838, 8.989, 8.642], [5.655, 7.423, 9.031], [10.474, 2.607, 18.78], [6.283, 7.612, 17.539], [2.031, 4.634, 24.147], [10.428, 5.497, 17.869], [4.98, 1.217, 16.095], [4.47, 1.125, 24.197], [10.221, 0.338, 18.859], [8.365, 6.291, 19.358], [2.066, 2.888, 22.19], [7.581, 1.257, 16.133], [2.03, 1.134, 24.143], [7.283, 8.129, 24.148], [4.424, 10.112, 12.323], [5.908, 4.628, 22.674], [0.659, 4.631, 22.671], [8.576, 6.378, 23.771], [0.76, 4.614, 20.589], [5.039, 2.805, 19.986], [4.605, 3.006, 17.952], [2.68, 6.642, 20.188], [3.39, 4.253, 19.995], [4.473, 4.627, 24.198], [5.907, 1.127, 22.675], [9.72, 1.13, 24.199], [3.434, 8.401, 20.434], [2.068, 9.879, 22.189], [1.575, 9.947, 18.578], [9.723, 4.629, 24.197], [10.617, 8.241, 17.122], [0.772, 7.695, 20.35], [10.039, 2.882, 22.381], [3.622, 6.028, 13.354], [4.001, 9.42, 17.642], [8.574, 9.877, 23.773], [10.044, 9.882, 22.384], [4.791, 2.877, 22.384], [7.27, 10.03, 20.078], [3.819, 4.977, 15.881], [7.318, 6.38, 22.188], [10.042, 6.38, 22.378], [2.24, 6.719, 18.193], [3.192, 4.218, 14.166], [6.329, 8.24, 20.473], [6.474, 2.743, 16.904], [8.573, 2.879, 23.774], [4.792, 9.876, 22.381], [7.319, 9.874, 22.19], [7.282, 4.631, 24.144], [2.032, 8.128, 24.141], [3.738, 4.88, 17.851], [2.069, 6.376, 22.185], [10.004, 7.233, 18.84], [2.409, 10.033, 15.628], [4.793, 6.377, 22.381], [0.657, 1.133, 22.674], [5.908, 1.03, 20.656], [0.936, 1.005, 20.519], [2.008, 3.664, 17.884], [2.69, 10.199, 20.226], [1.736, 3.048, 19.961], [9.724, 8.127, 24.194], [8.69, 1.186, 19.993], [0.66, 8.128, 22.669], [5.911, 8.126, 22.674], [3.324, 6.376, 23.77], [3.322, 2.879, 23.772], [4.472, 8.126, 24.198], [6.41, 6.445, 19.576], [3.324, 9.876, 23.772], [7.316, 2.878, 22.191], [7.28, 1.128, 24.144], [2.173, 8.469, 17.118], [10.03, 0.758, 16.928], [8.469, 6.832, 16.275], [5.05, 7.886, 15.142], [1.04, 6.872, 12.658], [4.451, 6.305, 19.13], [9.739, 7.763, 15.049], [9.065, 9.222, 19.27], [6.077, 4.591, 20.528], [8.529, 3.262, 19.711], [8.491, 3.539, 17.554], [2.163, 7.359, 15.448], [6.111, 5.01, 17.559], [2.433, 2.512, 15.063], [3.387, 1.546, 19.932], [10.524, 3.818, 16.943], [10.622, 1.69, 12.566], [6.48, 6.267, 15.985], [9.697, 1.527, 14.465], [6.708, 3.751, 15.173], [5.788, 9.6, 16.69], [3.406, 7.872, 13.991], [2.974, 1.264, 16.529], [6.781, 2.621, 18.939], [10.44, 5.607, 14.717]]}, "run_times": ["melt and quench of 2 cells with the learned potential PET-MAD, 64 runs (168 atoms): 2,073 to 5,626 s each on 4 vCPUs (AMD EPYC, Intel Xeon).", "r²SCAN relaxation, 128 runs (168 atoms): 518 to 2,267 s each on 16 vCPUs (AMD EPYC, Intel Xeon).", "HSE06 single point, 4 runs (168 atoms): 678 to 897 s each on 16 vCPUs (AMD EPYC)."]}